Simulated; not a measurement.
{"formula": "Ba4Ge2Te5Se3", "space_group": "P1", "property": "band gap under pressure", "method": {"name": "r²SCAN+rVV10, from cells of slightly less and more volume with the shape and atoms relaxed, at 0 K", "program": "dft", "known_error": "In our tests of r²SCAN on nine mostly stiff crystals without moments, the gap's dE/d ln V was on average 1.0 eV from the measured one and its dE/dP 7 meV per GPa, though a soft crystal's error per GPa can be many times that."}, "notes": ["The slopes leave out spin–orbit coupling, which can change them.", "The remaining notes are on the crystal's structure and ground state.", "Without spin–orbit coupling, a narrow gap in r²SCAN+rVV10 of a compound of Sb, Te, Hg or Tl can be too wide as well as too narrow.", "With spin–orbit coupling a gap in r²SCAN+rVV10 is usually too narrow, so it needn't be nearer the real one than the gap without."], "values": {"gap_slope_with_pressure_meV_per_GPa": -61.1, "gap_slope_with_log_volume_eV": 1.75, "least_direct_gap_slope_with_log_volume_eV": 1.75, "hydrostatic_bulk_modulus_GPa": 28.7}, "structure": {"cell": {"a": 7.325, "b": 7.487, "c": 9.367, "alpha": 108.38, "beta": 90.02, "gamma": 89.92}, "sites": [["Ba", "1a", 0, 0, 0], ["Ba", "1a", -0.0004, 0.9819, 0.504], ["Ba", "1a", 0.5176, 0.5382, 0.3945], ["Ba", "1a", 0.5214, 0.5242, 0.8809], ["Ge", "1a", 0.0112, 0.5478, 0.645], ["Ge", "1a", 0.5101, 0.9772, 0.2456], ["Te", "1a", 0.0059, 0.371, 0.3608], ["Te", "1a", 0.007, 0.3648, 0.8368], ["Te", "1a", 0.2432, 0.7447, 0.1836], ["Te", "1a", 0.5054, 0.1442, 0.5329], ["Te", "1a", 0.5079, 0.1592, 0.0526], ["Se", "1a", 0.2615, 0.7552, 0.7], ["Se", "1a", 0.7586, 0.7565, 0.7], ["Se", "1a", 0.7617, 0.771, 0.1908]], "relaxed_in": "r²SCAN+rVV10", "starting_structure": "a calculated one from the Materials Project"}, "ground_state": {"method": "r²SCAN+rVV10", "program": "dft", "energy_above_hull_meV_per_atom": 14, "band_gap_eV": 1.03, "band_gap_with_spin_orbit_eV": 0.9, "magnetic_order": "none"}, "notes_on_the_results": {"notes": ["With 2% less and more volume (steps of 0.02 in ln V), and the shape and atoms relaxed, the pressure changes by +0.60 and −0.54 GPa, which is a bulk modulus of 28.7 GPa. Each 1% of volume changes a by 0.32%, b by 0.41% and c by 0.25%, and the angles too.", "The r²SCAN+rVV10 gap changes by −37 meV when squeezed and by +33 meV when stretched, so dE/d ln V is 1.75 eV and dE/dP is −61.1 meV per GPa.", "The gap stays direct, so the least direct gap has nearly the same slope."]}, "run_times": {"this_property": ["r²SCAN+rVV10 relaxation in a fixed cell, 11 runs (14 atoms, 90 k-points): from 19 s (1 step) to 3.4 min (5 steps) on 16 vCPUs, summing to 19 min.", "r²SCAN+rVV10 single point with band energies, 3 runs (14 atoms): from 12 s (24 k-points, bands at 55 k-points) to 99 s (60 k-points, bands at 52 k-points) on 16 vCPUs, summing to 2.6 min.", "Together these used 5.9 vCPU-hours."]}}